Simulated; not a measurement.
{"material": "YRh₂ on 4H-SiC(000-1)", "family": "contacts to silicon carbide", "design": {"semiconductor": "4H-SiC", "face": "(000-1)", "contact": "YRh2"}, "name": "YRh₂ on 4H-SiC(000-1)", "semiconductor": "4H-SiC", "semiconductor_face": "(000-1)", "contact": "YRh2", "contact_structure": "relaxed from COD 1537870", "contact_space_group": "Fd-3m", "spin": "none, so any magnetic order is left out", "terminating_element": null, "segregated_element": null, "method": "Periodic cells of alternating semiconductor and contact, each with two interfaces and its own orientation of the contact, which takes the strain. The learned potential PET-MAD chose each cell's endings and arrangement. Our DFT code then relaxed all but the semiconductor's middle in r²SCAN (PAW, 480 eV). A barrier joins r²SCAN's Fermi level to the bulk's HSE06 band edges through the electrostatic potential in that middle, with spin–orbit coupling in the valence edge. It is the named face's, and the interface energy is the mean of that face's and the opposite one's. The interface energy is against the bulk semiconductor and the strained contact, whose strain energy is the learned potential's, at the chemical potentials given, which are in the middle of any range that is left free, and against the pure element for any added atoms. That with no reservoir has each cell at the potentials that favour it least, of those that the two crystals allow. A relaxation has settled once its forces are under 0.12 eV/Å and the next step promises under 0.03 eV, or once they are under 0.35 eV/Å and two steps have gained under 0.03 eV.", "check_against_measurements": {"summary": "This method failed its comparison with measurements on such contacts. Against 8 published barriers of cleanly laid or reacted contacts on bare 6H-SiC, it was 0.39 eV off (root mean square), and 0.18 eV too high on average. Seven more, on oxygen-covered 3C-SiC, were 0.71 eV too low. Over all 15, the difference between two contacts was 0.51 eV off, which is worse than the 0.41 eV of predicting none, and had the right sign in only 12 of 23 pairs that differ by 0.2 eV or more. Most compounds, and interface energies, are unchecked. The calculated gaps are 0.11 to 0.14 eV under the measured ones in Hara's thesis (Kyoto University). So these values are this method's, and aren't known to be a real contact's.", "properties": {}}, "notes": ["with one cell, the barrier is that of the arrangement found, and another search could give a different one", "on this polar face the barrier is rough, as the potential's slope in the semiconductor's middle is followed in a straight line to the face", "every interface is clean and at 0 K; the search lets the outer 3 to 4 Å of each crystal mix, which for a reactive metal can take up most or all of the contact, as that may be only 11 Å thick", "the search is short and can miss the lowest arrangement, and the barriers have no image lowering or band bending", "the k-mesh is shifted to leave out the zone's centre, so states at a band's very edge aren't sampled; a negative barrier means that the Fermi level lies in the band, and its size is rough", "VASP supplied the band edges' small steps from the k-mesh to the true extrema, and the spin–orbit shift", "the search could add or remove outer atoms, so the element that meets the contact needn't be the one that usually ends this face"], "electron_barrier_eV": 1.33, "hole_barrier_eV": 1.8, "hse06_band_gap_eV": 3.14, "interface_energy_J_per_m2": 1.04, "interface_energy_with_no_reservoir_J_per_m2": 1.39, "values_are": "means over the cells", "cells_without_a_result": 0, "barrier_standard_error_eV": 0.27, "barrier_standard_error_is": "from the 0.27 eV by which such a contact's cells usually scatter", "chemical_potentials_against_the_elements_eV": {"Si": -0.36, "C": -0.36, "Y": -1.18, "Rh": -0.59}, "cells": [{"contact_face": "(111)", "contact_strains_percent": [0.5, 0.5], "area_angstrom2": 24.6, "formula": "C24Rh12Si27Y6", "electron_barrier_eV": 1.33, "hole_barrier_eV": 1.8, "interface_energy_J_per_m2": 1.04, "rough_electron_barrier_at_the_opposite_face_eV": 1.67, "k_mesh": [6, 6, 1], "largest_force_eV_per_angstrom": 0.103, "relaxation_settled": true, "thickest_mixed_layer_angstrom": 0.0, "contact_atoms": 18, "contact_atoms_over_3.6_angstrom_from_the_semiconductors": 11, "structure_from_the_learned_potential": {"lattice_angstrom": [[4.614, 2.664, 0.0], [-4.614, 2.664, 0.0], [-1.541, 0.876, 34.844]], "species": ["Rh", "Rh", "Rh", "Y", "Y", "Rh", "Si", "Si", "Si", "C", "C", "C", "Si", "Si", "Si", "C", "C", "C", "Si", "Si", "Si", "C", "C", "C", "Si", "Si", "Si", "C", "C", "C", "Si", "Si", "Si", "C", "C", "C", "Si", "Si", "Si", "C", "C", "C", "Si", "Si", "Si", "C", "C", "C", "Si", "Si", "Si", "C", "C", "C", "Si", "Si", "Si", "Rh", "Rh", "Rh", "Y", "Rh", "Y", "Rh", "Rh", "Rh", "Y", "Rh", "Y"], "cartesian_positions_angstrom": [[-2.314, 2.188, -14.896], [2.356, 2.243, -14.893], [-0.03, 0.933, -14.89], [0.005, 3.563, -13.328], [-3.074, 3.561, -12.619], [3.075, 3.567, -12.444], [-1.478, 2.528, -10.431], [4.467, 2.686, -10.432], [1.629, 2.789, -10.43], [-3.074, 3.556, -9.922], [-0.0, 3.555, -9.832], [3.078, 3.554, -9.577], [-3.076, 3.555, -7.939], [0.0, 3.555, -7.898], [-1.538, 0.89, -7.767], [-3.095, 1.796, -7.256], [0.024, 1.787, -7.254], [-1.543, 4.416, -7.255], [0.014, 1.783, -5.353], [1.527, 4.451, -5.354], [-1.54, 4.427, -5.354], [1.538, 0.889, -4.715], [-1.538, 0.89, -4.738], [0.0, 3.554, -4.72], [1.538, 0.888, -2.832], [-1.538, 0.888, -2.832], [0.0, 3.552, -2.832], [-1.538, 2.664, -2.209], [0.0, 0.0, -2.209], [1.538, 2.664, -2.209], [-1.538, 2.664, -0.315], [0.0, 0.0, -0.315], [1.538, 2.664, -0.315], [1.538, 0.888, 0.315], [-1.538, 0.888, 0.315], [0.0, 3.552, 0.315], [1.538, 0.888, 2.203], [-1.538, 0.888, 2.203], [0.0, 3.552, 2.203], [0.0, 1.776, 2.826], [1.538, 4.44, 2.826], [-1.538, 4.44, 2.826], [-0.0, 1.775, 4.722], [1.538, 4.439, 4.717], [-1.538, 4.439, 4.717], [1.541, 0.885, 5.355], [-1.542, 0.884, 5.355], [-0.0, 3.555, 5.355], [3.07, 3.546, 7.242], [-3.07, 3.546, 7.242], [-0.001, 3.555, 7.242], [-1.531, 2.656, 7.865], [1.53, 2.657, 7.864], [-0.0, 0.006, 7.865], [-1.24, 2.463, 9.729], [1.219, 2.503, 9.729], [0.023, 0.354, 9.729], [2.697, 3.307, 11.221], [-2.68, 3.336, 11.224], [-0.023, 3.995, 11.223], [-0.001, 1.771, 12.959], [3.074, 1.773, 13.431], [-3.075, 1.773, 14.009], [-0.766, 0.438, 15.61], [-0.772, 3.106, 15.61], [1.539, 1.778, 15.614], [-3.077, 1.778, 17.252], [-0.003, 1.778, 17.811], [3.076, 1.779, 18.274]]}, "structure_relaxed_in_r2scan": {"lattice_angstrom": [[4.614, 2.664, 0.0], [-4.614, 2.664, 0.0], [-1.564, 0.884, 34.836]], "species": ["Rh", "Rh", "Rh", "Y", "Y", "Rh", "Si", "Si", "Si", "C", "C", "C", "Si", "Si", "Si", "C", "C", "C", "Si", "Si", "Si", "C", "C", "C", "Si", "Si", "Si", "C", "C", "C", "Si", "Si", "Si", "C", "C", "C", "Si", "Si", "Si", "C", "C", "C", "Si", "Si", "Si", "C", "C", "C", "Si", "Si", "Si", "C", "C", "C", "Si", "Si", "Si", "Rh", "Rh", "Rh", "Y", "Rh", "Y", "Rh", "Rh", "Rh", "Y", "Rh", "Y"], "cartesian_positions_angstrom": [[-2.316, 2.21, -14.918], [2.324, 2.233, -14.915], [-0.004, 0.912, -14.922], [-0.005, 3.559, -13.312], [-3.077, 3.56, -12.563], [3.081, 3.563, -12.52], [-1.465, 2.545, -10.436], [4.472, 2.666, -10.437], [1.604, 2.793, -10.436], [-3.076, 3.556, -9.916], [-0.001, 3.556, -9.782], [3.075, 3.555, -9.591], [-3.076, 3.555, -7.944], [-0.0, 3.555, -7.885], [-1.538, 0.891, -7.782], [-3.088, 1.796, -7.246], [0.022, 1.782, -7.246], [-1.546, 4.423, -7.245], [0.013, 1.779, -5.354], [1.528, 4.452, -5.354], [-1.544, 4.428, -5.354], [1.537, 0.889, -4.709], [-1.539, 0.889, -4.73], [-0.001, 3.553, -4.717], [1.538, 0.888, -2.832], [-1.538, 0.888, -2.832], [0.0, 3.552, -2.832], [-1.538, 2.664, -2.209], [0.0, 0.0, -2.209], [1.538, 2.664, -2.209], [-1.538, 2.664, -0.315], [0.0, 0.0, -0.315], [1.538, 2.664, -0.315], [1.538, 0.888, 0.315], [-1.538, 0.888, 0.315], [0.0, 3.552, 0.315], [1.538, 0.888, 2.203], [-1.538, 0.888, 2.203], [0.0, 3.552, 2.203], [0.0, 1.776, 2.826], [1.538, 4.44, 2.826], [-1.538, 4.44, 2.826], [-0.0, 1.775, 4.726], [1.537, 4.439, 4.72], [-1.538, 4.439, 4.719], [1.542, 0.885, 5.353], [-1.542, 0.885, 5.353], [-0.0, 3.555, 5.353], [3.074, 3.548, 7.244], [-3.068, 3.549, 7.244], [0.003, 3.558, 7.243], [-1.526, 2.657, 7.865], [1.532, 2.66, 7.866], [0.004, 0.009, 7.866], [-1.227, 2.461, 9.731], [1.208, 2.492, 9.732], [0.019, 0.369, 9.732], [2.674, 3.296, 11.216], [-2.657, 3.326, 11.218], [-0.019, 4.024, 11.219], [-0.004, 1.773, 12.913], [3.068, 1.777, 13.442], [-3.081, 1.776, 13.994], [-0.773, 0.448, 15.592], [-0.781, 3.112, 15.6], [1.53, 1.78, 15.594], [-3.086, 1.778, 17.255], [-0.002, 1.778, 17.746], [3.067, 1.778, 18.255]]}}], "notes_on_the_results": {"notes": ["the search could add or remove atoms at the chemical potentials given, as if from a reservoir, and the interface energy includes what that gained; had the two crystals been their only source, with pure elements left over, the same cells would give 1.39 J/m², or less if those elements reacted in turn"]}, "run_times": ["structure search with the learned potential PET-MAD (69 atoms): 364 s on 16 vCPUs (AMD EPYC).", "r²SCAN relaxation in our DFT code (69 atoms): 121 s on 16 vCPUs (Intel Xeon).", "r²SCAN single point in our DFT code (69 atoms): 114 s on 16 vCPUs (AMD EPYC)."]}